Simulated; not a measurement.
{"formula": "C4H5BK2O7", "space_group": "P2_12_12_1", "property": "band gap", "method": {"name": "HSE06, without phonons or spin–orbit coupling, but for the values that name the coupling", "program": "dft", "known_error": "In our tests on crystals other than halides to which it gave 4 to 6 eV, HSE06 missed 14 measured band gaps by 0.4 eV on average, nearly always too narrow, and 28 edges of absorption by as much, either way."}, "notes": ["Coordinates of k are in the reciprocal axes of the conventional cell."], "values": {"band_gap_eV": 5.33, "gap_type": "direct", "valence_top_at": "Γ", "conduction_bottom_at": "Γ", "least_direct_gap_eV": 5.33, "band_gap_with_spin_orbit_eV": 5.33}, "structure": {"cell": {"a": 6.371, "b": 10.253, "c": 13.011}, "sites": [["K", "4a", 0.0457, 0.128, 0.4188], ["K", "4a", 0.204, 0.4607, 0.8052], ["H", "4a", 0.0231, 0.3077, 0.2061], ["H", "4a", 0.1267, 0.2453, 0.9758], ["H", "4a", 0.0846, 0.2212, 0.6395], ["H", "4a", 0.1939, 0.0339, 0.0425], ["H", "4a", 0.2141, 0.0805, 0.2092], ["B", "4a", 0.2011, 0.886, 0.213], ["C", "4a", 0.0274, 0.1649, 0.9522], ["C", "4a", 0.0651, 0.0457, 0.9885], ["C", "4a", 0.0516, 0.4232, 0.5365], ["C", "4a", 0.1441, 0.7009, 0.6196], ["O", "4a", 0.0025, 0.3676, 0.6198], ["O", "4a", 0.0971, 0.7785, 0.25], ["O", "4a", 0.1344, 0.8155, 0.6545], ["O", "4a", 0.1292, 0.0077, 0.2382], ["O", "4a", 0.1291, 0.1282, 0.6493], ["O", "4a", 0.1779, 0.38, 0.4706], ["O", "4a", 0.2129, 0.3809, 0.1399]], "relaxed_in": "r²SCAN+rVV10", "starting_structure": "a measured one from the Crystallography Open Database"}, "ground_state": {"method": "r²SCAN+rVV10", "program": "dft", "energy_above_hull_meV_per_atom": 106, "band_gap_eV": 4.16, "magnetic_order": "none"}, "notes_on_the_results": {"notes": ["The conduction bands are as low at the zone-boundary point k = (0.5, 0.5, 0), to within 0.01 eV.", "Spin–orbit coupling doesn't change the gap in r²SCAN on this structure, and so is taken not to change HSE06's."]}, "run_times": {"this_property": ["HSE06 single point with band energies (76 atoms, 8 k-points, bands at 4 k-points): 45 s on 32 vCPUs (AMD EPYC).", "r²SCAN single point, 2 runs (76 atoms): 14 s (12 k-points) and 32 s (54 k-points) on 16 vCPUs (AMD EPYC).", "r²SCAN single point with band energies, 2 runs (76 atoms, 12 k-points): 22 s (bands at 14 k-points) and 38 s (bands at 40 k-points) on 16 vCPUs (AMD EPYC).", "r²SCAN+SOC single point with band energies (76 atoms, 12 k-points, with a search for the band edges over many further k-points): 12 min on 16 vCPUs (AMD EPYC).", "Together these used 4.0 vCPU-hours.", "Of these, the runs added for a study of the band edges with spin–orbit coupling (methods run: r²SCAN, r²SCAN+SOC) used 3.6 vCPU-hours.", "A calculation may also rest on runs that weren't added for it."]}}